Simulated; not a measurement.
{"material": "amorphous SiO₂/largely crystalline HfO₂ with an oxide layer of 75% Li and 25% Na", "family": "dipole layers between amorphous silica and largely crystalline hafnia", "design": {"dopant": "Li", "codopant": "Na", "share": 25}, "added_cations_1e14_per_cm2": {"Li": 5.44, "Na": 1.81}, "method": "Learned potentials made this structure. NEP89 quenched the two films, and PET-MAD relaxed them, and then, with every mass set to 25 u, melted the middle of the stack at 5000 K, held it at 3200 K for 4.5 ps, cooled it to 1400 K in 9 ps and then to 100 K, and relaxed it. r²SCAN at 500 eV (PAW, Γ point, dipole correction) then relaxed it for up to 12 steps, towards 0.12 eV/Å. Atoms tagged 0 stayed where the potentials put them, and those tagged 2 moved as one body. The undoped stacks' and crystalline oxides' values were calculated beforehand in the DFT code, with the same PAW files. A threshold shift is the vacuum step of a blank, which is the same stack with a layer of HfO₂, less this stack's.", "check_against_measurements": "This method missed its check: for six elements, differences between mean shifts were 0.32 V off, where 0.25 was allowed and predicting no change gives 0.44. That supports a large change's direction, and not its size. The other quantities are unchecked. No measured shift was compared for Li. No measured shift was compared for Na.", "limits": "There is no silicon channel, gate metal or fixed charge, and the layer was put at the interface by hand. The potentials have no explicit long-range electrostatics. PET-MAD's energies favour large dipoles more than r²SCAN's do, so it probably exaggerates differences between layers. The slab's free faces can set its gap. The melt's height is fixed by an assumed volume for each oxide, which the added thickness mostly repeats.", "note": "This is one small glass. Its step scatters from glass to glass by 0.6 to 1.2 V, depending on the layer, so only the mean of many is a prediction. A state's shares are as the DFT code divides it among the atoms, and another division would give other shares.", "zero_of_the_shifts": "The blank only adds HfO₂ to HfO₂, which should shift nothing, yet its vacuum step lies 0.26 ± 0.05 V from that of the stack with no layer, for an unknown cause. So the zero of these shifts is unsure by about that much, and those from the blank were mostly more negative than the measured ones.", "threshold_shift_of_all_cells_V": {"mean": -1.028, "standard_error": 0.078, "cells": 127, "mean_from_the_stack_with_no_layer": -0.762}, "r2SCAN": {"vacuum_step_hafnia_less_silica_eV": 0.017, "slab_gap_eV": 3.991, "highest_filled_state_shares": {"O": 0.95, "Si": 0.0, "Hf": 0.05, "Li": 0.0, "Na": 0.0}, "lowest_empty_state_shares": {"O": 0.53, "Si": 0.08, "Hf": 0.29, "Li": 0.07, "Na": 0.02}, "threshold_shift_V": -1.294, "largest_force_left_eV_per_angstrom": 0.113, "dopants": {"Li": {"effective_coordination_number": 3.21, "oxygen_bond_angstrom": 1.929, "share_of_its_oxygens_on_Si": 0.17, "share_of_its_oxygens_on_Hf": 0.94}, "Na": {"effective_coordination_number": 4.06, "oxygen_bond_angstrom": 2.369, "share_of_its_oxygens_on_Si": 1.0, "share_of_its_oxygens_on_Hf": 0.0}}, "Si_O_Si_bridges": 41, "oxygens_on_one_Si": 15, "O_O_bonds": 0}, "structure_from_the_learned_potentials": {"cell_angstrom": [10.5, 10.5, 28.0], "elements": "O O O O O O Si O Si Si Si O O O O O Si Si Si O O O O O O Si Si Si O O O Si O O O O Si O O O O Si O O O O Si Si O O Si Si O O Si O O O O O Si Si Si Si O O O Si O O O Si O O Hf O O Hf Hf Hf O O O Hf O O O O Hf O O O Hf O O Hf O O O O Hf O Hf O O Hf O O O O O O Hf Hf Hf O Hf Hf O O O Hf Hf O Hf O O O Hf O Hf O O O O O O O O Hf Hf O O Hf O O O Li Li Na Li Li Na O Li Li", "tags": "010001100100101110101101100111011110100001101111011100001100000110101010222211121121122122122121222111221222211122111111122211121211212121222211111111111111", "positions_angstrom": [[2.609, 7.785, 8.45], [6.24, 5.564, 11.649], [5.663, 5.964, 8.666], [4.306, 8.141, 6.501], [8.296, 1.01, 6.338], [6.729, 8.148, 11.9], [9.311, 10.073, 14.041], [8.242, 5.737, 7.661], [5.286, 4.387, 8.6], [3.262, 7.73, 12.406], [10.488, 8.053, 6.615], [6.395, 3.799, 7.591], [3.859, 4.32, 12.074], [2.153, 3.563, 5.881], [5.413, 3.713, 10.048], [1.252, 9.807, 9.657], [2.551, 5.071, 11.448], [8.825, 5.439, 6.175], [1.178, 8.174, 9.371], [3.838, 4.085, 7.938], [4.448, 0.831, 10.387], [3.136, 6.59, 11.178], [0.274, 1.742, 6.171], [8.934, 10.268, 15.687], [6.537, 8.969, 14.189], [6.728, 1.001, 6.668], [0.624, 3.317, 6.415], [5.292, 9.021, 15.241], [7.757, 6.854, 9.93], [0.12, 0.429, 13.711], [6.477, 1.127, 8.296], [5.734, 0.267, 9.515], [1.323, 5.274, 12.45], [6.835, 10.324, 10.605], [6.06, 2.97, 12.519], [6.797, 8.0, 7.685], [1.306, 3.071, 9.293], [1.538, 8.068, 6.097], [9.853, 0.628, 8.366], [2.889, 5.972, 6.426], [6.051, 10.086, 6.244], [4.078, 0.117, 11.817], [1.979, 1.681, 8.666], [4.785, 4.361, 5.521], [6.857, 2.031, 14.97], [2.061, 4.205, 10.146], [5.851, 3.018, 14.183], [0.73, 0.77, 9.262], [9.567, 6.902, 5.877], [0.283, 2.082, 10.234], [6.722, 9.659, 12.558], [7.382, 6.725, 11.506], [9.976, 4.324, 5.846], [4.895, 9.647, 8.566], [7.15, 6.618, 8.478], [6.222, 2.207, 5.684], [8.718, 4.595, 16.952], [0.71, 7.496, 10.741], [7.487, 4.775, 5.412], [0.604, 3.731, 7.97], [3.409, 4.463, 6.404], [5.507, 8.925, 7.247], [6.265, 3.812, 5.97], [5.42, 4.161, 11.618], [3.848, 8.984, 11.532], [0.049, 7.833, 8.267], [9.589, 8.494, 13.803], [2.859, 7.511, 6.866], [8.703, 6.412, 12.35], [9.984, 9.557, 6.266], [8.135, 10.452, 12.928], [9.77, 0.587, 6.759], [8.861, 3.65, 20.574], [1.868, 8.901, 20.581], [7.111, 10.315, 21.059], [3.611, 1.255, 22.588], [0.079, 6.124, 14.584], [2.003, 10.227, 14.256], [0.149, 0.985, 16.897], [5.363, 2.402, 22.162], [3.777, 10.0, 18.84], [5.477, 5.117, 16.889], [3.617, 8.946, 22.539], [7.069, 1.07, 16.705], [3.827, 9.505, 14.805], [1.864, 6.179, 20.771], [7.114, 6.506, 22.583], [0.056, 9.958, 18.228], [7.113, 5.065, 21.058], [1.864, 3.651, 20.577], [2.972, 5.043, 15.31], [5.366, 3.648, 20.575], [3.612, 10.314, 21.062], [5.325, 7.561, 16.022], [8.863, 8.899, 20.577], [5.596, 9.075, 18.485], [0.114, 6.506, 22.586], [5.362, 0.928, 20.774], [7.113, 1.256, 22.584], [0.856, 3.766, 15.981], [0.103, 7.016, 12.738], [4.249, 7.049, 13.469], [8.862, 2.403, 22.159], [3.614, 3.697, 22.533], [0.781, 7.049, 17.415], [1.865, 7.65, 22.163], [1.864, 0.929, 20.773], [0.112, 1.257, 22.586], [3.615, 6.504, 22.584], [3.556, 5.061, 19.008], [6.988, 10.354, 18.801], [5.73, 9.983, 16.522], [0.113, 10.316, 21.062], [3.614, 5.065, 21.057], [7.199, 6.022, 17.382], [5.891, 2.169, 17.756], [2.794, 3.065, 15.869], [4.682, 5.876, 15.025], [7.116, 4.647, 18.918], [8.653, 7.136, 16.376], [6.674, 7.427, 18.559], [5.364, 7.651, 22.159], [1.863, 2.402, 22.161], [0.112, 8.947, 22.537], [5.08, 3.903, 18.459], [4.343, 2.673, 14.677], [8.813, 1.87, 17.222], [8.863, 0.926, 20.771], [10.108, 8.527, 16.868], [5.362, 8.9, 20.574], [9.257, 3.414, 18.548], [3.407, 2.824, 17.69], [5.364, 6.177, 20.769], [0.137, 4.831, 18.807], [7.111, 8.948, 22.534], [0.428, 2.199, 18.399], [7.113, 3.699, 22.535], [6.075, 4.638, 14.385], [0.11, 3.698, 22.532], [0.113, 5.066, 21.059], [8.864, 7.651, 22.162], [8.864, 6.178, 20.771], [0.956, 9.404, 15.825], [10.439, 5.476, 16.429], [1.88, 1.255, 15.722], [1.876, 8.236, 13.132], [2.805, 0.642, 12.614], [1.858, 6.053, 18.787], [8.126, 7.523, 14.481], [8.474, 1.427, 11.181], [1.396, 4.876, 14.226], [1.865, 3.335, 18.805], [4.523, 7.702, 9.803], [5.424, 0.128, 12.724], [2.004, 9.335, 18.733], [4.176, 1.121, 17.973]]}, "structure_after_r2SCAN": {"cell_angstrom": [10.5, 10.5, 28.0], "elements": "O O O O O O Si O Si Si Si O O O O O Si Si Si O O O O O O Si Si Si O O O Si O O O O Si O O O O Si O O O O Si Si O O Si Si O O Si O O O O O Si Si Si Si O O O Si O O O Si O O Hf O O Hf Hf Hf O O O Hf O O O O Hf O O O Hf O O Hf O O O O Hf O Hf O O Hf O O O O O O Hf Hf Hf O Hf Hf O O O Hf Hf O Hf O O O Hf O Hf O O O O O O O O Hf Hf O O Hf O O O Li Li Na Li Li Na O Li Li", "tags": "010001100100101110101101100111011110100001101111011100001100000110101010222211121121122122122121222111221222211122111111122211121211212121222211111111111111", "positions_angstrom": [[2.609, 7.785, 8.45], [6.26, 5.58, 11.577], [5.663, 5.964, 8.666], [4.306, 8.141, 6.501], [8.296, 1.01, 6.338], [6.76, 8.16, 11.807], [9.307, 10.109, 13.911], [8.242, 5.737, 7.661], [5.286, 4.387, 8.6], [3.295, 7.756, 12.339], [10.488, 8.053, 6.615], [6.395, 3.799, 7.591], [3.905, 4.308, 12.029], [2.153, 3.563, 5.881], [5.442, 3.692, 10.019], [1.247, 9.812, 9.648], [2.592, 5.063, 11.411], [8.825, 5.439, 6.175], [1.186, 8.179, 9.359], [3.838, 4.085, 7.938], [4.442, 0.876, 10.336], [3.173, 6.583, 11.142], [0.274, 1.742, 6.171], [8.91, 10.24, 15.548], [6.554, 9.006, 14.058], [6.728, 1.001, 6.668], [0.624, 3.317, 6.415], [5.29, 9.097, 15.085], [7.805, 6.843, 9.901], [0.112, 0.487, 13.619], [6.477, 1.127, 8.296], [5.716, 0.282, 9.499], [1.344, 5.249, 12.377], [6.819, 10.331, 10.59], [6.176, 2.95, 12.387], [6.797, 8.0, 7.685], [1.316, 3.068, 9.288], [1.538, 8.068, 6.097], [9.853, 0.628, 8.366], [2.889, 5.972, 6.426], [6.051, 10.086, 6.244], [4.062, 0.141, 11.757], [1.976, 1.678, 8.652], [4.785, 4.361, 5.521], [7.023, 2.065, 14.812], [2.11, 4.196, 10.102], [5.966, 3.0, 14.053], [0.728, 0.776, 9.265], [9.567, 6.902, 5.877], [0.291, 2.094, 10.23], [6.733, 9.708, 12.402], [7.415, 6.728, 11.477], [9.976, 4.324, 5.846], [4.895, 9.647, 8.566], [7.15, 6.618, 8.478], [6.222, 2.207, 5.684], [8.876, 4.643, 16.686], [0.741, 7.478, 10.709], [7.487, 4.775, 5.412], [0.604, 3.731, 7.97], [3.409, 4.463, 6.404], [5.507, 8.925, 7.247], [6.265, 3.812, 5.97], [5.468, 4.166, 11.58], [3.843, 9.012, 11.438], [0.049, 7.833, 8.267], [9.601, 8.545, 13.596], [2.859, 7.511, 6.866], [8.722, 6.376, 12.321], [9.984, 9.557, 6.266], [8.136, 10.506, 12.804], [9.77, 0.587, 6.759], [9.02, 3.656, 20.295], [2.027, 8.907, 20.302], [7.27, 10.32, 20.78], [3.77, 1.261, 22.309], [0.266, 6.232, 14.517], [1.984, 10.224, 14.136], [0.264, 1.026, 16.758], [5.522, 2.408, 21.883], [3.934, 9.987, 18.577], [5.647, 5.177, 16.69], [3.775, 8.952, 22.26], [7.215, 1.034, 16.53], [3.814, 9.525, 14.637], [2.023, 6.185, 20.492], [7.273, 6.511, 22.305], [0.201, 10.07, 18.189], [7.272, 5.07, 20.779], [2.022, 3.657, 20.298], [3.142, 5.039, 15.121], [5.525, 3.654, 20.296], [3.771, 10.32, 20.784], [5.335, 7.687, 15.967], [9.022, 8.905, 20.299], [5.715, 9.023, 18.196], [0.273, 6.511, 22.307], [5.52, 0.933, 20.495], [7.272, 1.262, 22.305], [1.018, 3.854, 15.822], [0.127, 7.018, 12.684], [4.332, 7.13, 13.381], [9.021, 2.408, 21.88], [3.773, 3.702, 22.254], [0.932, 7.174, 17.345], [2.024, 7.656, 21.885], [2.022, 0.934, 20.494], [0.271, 1.262, 22.307], [3.774, 6.509, 22.305], [3.704, 5.088, 18.718], [7.153, 10.298, 18.462], [5.7, 10.127, 16.307], [0.272, 10.322, 20.783], [3.772, 5.07, 20.779], [7.37, 6.04, 17.203], [6.067, 2.189, 17.56], [2.915, 3.052, 15.663], [4.8, 5.934, 14.914], [7.303, 4.626, 18.664], [8.795, 7.221, 16.261], [6.857, 7.419, 18.4], [5.523, 7.657, 21.881], [2.022, 2.408, 21.883], [0.271, 8.953, 22.258], [5.233, 3.897, 18.216], [4.47, 2.59, 14.513], [8.948, 1.909, 17.012], [9.022, 0.932, 20.492], [10.176, 8.588, 16.901], [5.52, 8.905, 20.296], [9.366, 3.453, 18.289], [3.573, 2.813, 17.452], [5.523, 6.182, 20.49], [0.27, 4.883, 18.531], [7.27, 8.953, 22.255], [0.574, 2.276, 18.182], [7.272, 3.704, 22.257], [6.108, 4.637, 14.207], [0.269, 3.704, 22.254], [0.272, 5.072, 20.78], [9.023, 7.657, 21.884], [9.023, 6.184, 20.493], [0.931, 9.465, 15.741], [10.615, 5.548, 16.354], [1.961, 1.277, 15.546], [1.902, 8.248, 13.05], [2.771, 0.68, 12.506], [2.09, 6.149, 18.581], [8.131, 7.701, 14.421], [8.392, 1.63, 11.22], [1.468, 4.892, 14.15], [2.021, 3.395, 18.528], [4.548, 7.689, 9.785], [5.412, 0.152, 12.646], [2.18, 9.319, 18.481], [4.367, 1.07, 17.618]]}, "run_times": ["melt and quench of 2 cells with the learned potential PET-MAD, 64 runs (156 atoms): 2,222 to 4,991 s each on 4 vCPUs (AMD EPYC, Intel Xeon).", "r²SCAN relaxation, 127 runs (156 atoms): 95 to 758 s each on 16 vCPUs (AMD EPYC, Intel Xeon).", "HSE06 single point, 4 runs (156 atoms): 324 to 595 s each on 16 vCPUs (AMD EPYC, Intel Xeon)."]}